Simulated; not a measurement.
{"formula": "FeAs2", "space_group": "Pnnm", "property": "Bader charges", "method": {"name": "r²SCAN, with Bader's analysis of the density", "program": "our DFT code", "known_error": "In our tests on over 100 crystals, our DFT code's and VASP's mean charges of an element differed by 0.01 e in the median, and by about 0.3 e at most, in perchlorates, where our DFT code's match a calculation with all the electrons."}, "notes": ["A Bader charge is not an oxidation state: in a salt it's usually smaller, and in an alloy it also counts how the atoms share the space.", "Our own script averages the atoms' charges, and gives any maximum of the density on a bond between two like atoms of a non-metal or metalloid to those atoms."], "structure": {"cell": {"a": 5.25, "b": 5.966, "c": 2.873}, "sites": [["Fe", "2a", 0, 0, 0], ["As", "4g", 0.1787, 0.363, 0]], "relaxed_in": "r²SCAN", "starting_structure": "a measured one from the Crystallography Open Database"}, "values": {"mean_charges_e": {"Fe": 0.3, "As": -0.15}, "mean_basin_volumes_Å3": {"Fe": 10.7, "As": 17.1}}, "ground_state": {"method": "r²SCAN", "program": "our DFT code", "energy_above_hull_meV_per_atom": 0, "magnetic_order": "none"}, "notes_on_the_results": {"notes": ["The remaining notes are on the crystal's structure and ground state.", "At its size, the gap in r²SCAN is typically 20 to 40% too narrow, by our tests, and can be under half the real one."]}, "run_times": {"this_property": ["Our DFT code, r²SCAN single point with Bader charges (6 atoms, 440 k-points): 24 s on 4 vCPUs (Intel Xeon)."]}}